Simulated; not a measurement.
{"formula": "Zr3VPd12", "space_group": "P4/mmm", "property": "magnetocrystalline anisotropy and orbital moments", "method": {"name": "r²SCAN with spin–orbit coupling, in the projected form, by second variation, summed by tetrahedra", "program": "dft", "known_error": "On 20 ferromagnetic metals in our tests, given their measured structures and orders, it had the measured easy direction for 16 and the anisotropy constant within a factor of two for 10, but another order can reverse its sign. r²SCAN has no unique form for spins that can tilt. On 60 random magnets with small cells, in the DFT code but with smearing, older PAW data and coarser k-meshes, the spin–orbit part in its multicollinear form, which we trust less, differed from the projected form's by a median of 21%, and had the other sign for 6. In the projected form, second variation came within 10% of self-consistent runs for 56 of the 58 of those that had both."}, "notes": ["The anisotropy is for 0 K, and includes the dipolar energy. We haven't tested the orbital moments against measurements.", "An element's sites are numbered as they come in the structure.", "The remaining notes are on the crystal's structure and ground state.", "A non-collinear magnetic order, of which none was calculated, may be lower.", "r²SCAN can give a metal moments that are too large, or that the real one lacks, and can choose the wrong order."], "caution": "The crystal's structure or ground state is in some doubt; see the notes after the results.", "structure": {"cell": {"a": 3.976, "c": 15.874}, "sites": [["Zr", "1a", 0, 0, 0], ["Zr", "2g", 0, 0, 0.2557], ["V", "1b", 0, 0, 0.5], ["Pd", "1c", 0.5, 0.5, 0], ["Pd", "1d", 0.5, 0.5, 0.5], ["Pd", "2h", 0.5, 0.5, 0.2515], ["Pd", "4i", 0, 0.5, 0.1259], ["Pd", "4i", 0, 0.5, 0.3783]], "relaxed_in": "r²SCAN", "starting_structure": "a calculated one from the Alexandria database"}, "values": {"anisotropy_constant_MJ_per_m3": 0.053, "anisotropy_energy_meV_per_magnetic_atom": 0.083, "easy_axis": "c", "direction_is_clear_of_the_k_point_error": true, "spin_magnetisation_T": 0.09, "orbital_moments_μB": {"spins along c": {"V": -0.023, "Pd2": 0.01}, "spins along a": {"V": -0.015, "Pd2": 0.009}}}, "ground_state": {"method": "r²SCAN", "program": "dft", "energy_above_hull_meV_per_atom": 3, "magnetic_order": "ferromagnetic", "kind_of_order_is_decided_in_this_method": false}, "notes_on_the_results": {"notes": ["Spin–orbit coupling is added to the collinear state by second variation. In r²SCAN the spin moments within atomic spheres are V 1.93, Pd2 −0.03 μB.", "The easy axis is c. Spins at right angles to it, along a, cost 0.083 meV per magnetic atom more, so K = 0.053 MJ/m³, to within about 0.007 from the k-points and how they are summed.", "In meV per magnetic atom, the energy along a less that along c is made of +0.104 from spin–orbit coupling in second variation with smearing, −0.003 from removing the smearing and −0.018 from the dipolar fields between the atoms (without a sample's shape). Half the change in each element's spin–orbit energy is Zr −0.005, V +0.077, Pd +0.026. That splits what two elements cause together equally between them, and would add up to the first part if second order were exact.", "Orbital moments are means over a site's atoms, projected on orthogonalised (Löwdin) atomic orbitals, in second variation, and positive where parallel to the atom's spin.", "The anisotropy field 2|K|/M would be 1.41 T and the hardness 2.72, but no field, magnetic hardness or energy product is given as a value where μ₀M is under 0.2 T.", "The dipolar part is summed over the spin density of the run without spin–orbit coupling. It leaves out each atom's field on itself, taking an atom to be all the points that lie nearest to it.", "In its projected form, r²SCAN sees the spin density only along the direction that is being tested, so a tilt of the spins away from that direction has no exchange field.", "By the DFT code's own check, the state without spin–orbit coupling may be unstable. No lower one was sought, and it could have another anisotropy.", "The finest k-mesh has 1,600 points. The directions' energies are summed on it by tetrahedra, which have no smearing but converge more slowly with the k-mesh. The density, the spin and orbital moments and the elements' shares have a Gaussian smearing of 0.1 eV. The PAW data and the cutoff, of 429 eV, are the defaults of the DFT code.", "The remaining notes are on the crystal's structure and ground state.", "The magnetic order is undecided, since the lowest states are too close to rank with confidence."]}, "run_times": {"this_property": ["r²SCAN single point (16 atoms, 200 k-points, spin-polarised): 28 s on 8 vCPUs (Intel Xeon).", "NumPy and SciPy, dipolar sum over the spin density: 5 s on 8 vCPUs (Intel Xeon).", "r²SCAN single point with force-theorem magnetic anisotropy, continued from the converged state (16 atoms, 200 k-points, 1,600-point k-mesh for the non-self-consistent bands, spin-polarised): 3.4 min on 8 vCPUs (Intel Xeon).", "Together these used 31 vCPU-minutes."]}}